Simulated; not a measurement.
{"formula": "C16H12F3NO4S", "space_group": "P-1", "property": "Bader charges", "method": {"name": "r²SCAN+rVV10, with Bader's analysis of the density", "program": "our DFT code", "known_error": "In our tests on over 100 crystals, our DFT code's and VASP's mean charges of an element differed by 0.01 e in the median, and by about 0.3 e at most, in perchlorates, where our DFT code's match a calculation with all the electrons."}, "notes": ["Sites are numbered by element in the order of the structure's list, and are given only where an element's atoms differ by 0.05 e or more.", "A Bader charge is not an oxidation state: in a salt it's usually smaller, and in an alloy it also counts how the atoms share the space.", "Our own script averages the atoms' charges, and gives any maximum of the density on a bond between two like atoms of a non-metal or metalloid to those atoms.", "The remaining notes are on the crystal's structure and ground state.", "In a crystal of molecules, the gap in r²SCAN+rVV10 was typically 35 to 45% narrower than by G₀W₀ in our tests."], "structure": {"cell": {"a": 8.327, "b": 8.405, "c": 11.973, "alpha": 68.83, "beta": 71.81, "gamma": 89.42}, "sites": [["C", "2i", -0.008, 0.3225, 0.3307], ["C", "2i", 0.0075, 0.776, 0.3225], ["C", "2i", 0.05, 0.3765, 0.6799], ["C", "2i", 0.0447, 0.3255, 0.1957], ["C", "2i", 0.0496, 0.4885, 0.3326], ["C", "2i", 0.1621, 0.7907, 0.3419], ["C", "2i", 0.2107, 0.1932, 0.4159], ["C", "2i", 0.2056, 0.5049, 0.3497], ["C", "2i", 0.2654, 0.0476, 0.9978], ["C", "2i", 0.2605, 0.6552, 0.3578], ["C", "2i", 0.3241, 0.946, 0.9155], ["C", "2i", 0.3444, 0.772, 0.9684], ["C", "2i", 0.3554, 0.0218, 0.7848], ["C", "2i", 0.3954, 0.6766, 0.8929], ["C", "2i", 0.405, 0.9286, 0.7074], ["C", "2i", 0.4257, 0.7562, 0.7626], ["H", "2i", 0.0694, 0.1184, 0.6876], ["H", "2i", 0.1464, 0.7071, 0.6291], ["H", "2i", 0.1721, 0.3928, 0.6916], ["H", "2i", 0.1273, 0.0208, 1.0442], ["H", "2i", 0.205, 0.9063, 0.3496], ["H", "2i", 0.3211, 1.0125, 0.0735], ["H", "2i", 0.3198, 0.7113, 0.0699], ["H", "2i", 0.3413, 0.1568, 0.7428], ["H", "2i", 0.2959, 0.1852, 0.9427], ["H", "2i", 0.3762, 0.6661, 0.3785], ["H", "2i", 0.4094, 0.5417, 0.9336], ["H", "2i", 0.4263, 0.9882, 0.6068], ["O", "2i", 0.0565, 0.1789, 0.4051], ["O", "2i", 0.2705, 0.0655, 0.4641], ["O", "2i", 0.4266, 0.4541, 0.7503], ["O", "2i", 0.4469, 0.7054, 0.555], ["N", "2i", 0.2955, 0.3577, 0.3686], ["S", "2i", 0.4856, 0.631, 0.6704], ["F", "2i", 0.013, 0.8205, 0.8072], ["F", "2i", 0.0171, 0.5448, 0.8764], ["F", "2i", 0.2157, 0.3459, 0.1421]], "relaxed_in": "r²SCAN+rVV10", "starting_structure": "a measured one from the Crystallography Open Database"}, "values": {"mean_charges_e": {"C": 0.28, "H": 0.08, "O": -1.27, "N": -1.33, "S": 3.0, "F": -0.68}, "charges_of_unlike_sites_e": {"C1": 0.5, "C2": -0.03, "C3": -0.02, "C4": 1.88, "C5": -0.01, "C6": -0.03, "C7": 2.13, "C8": 0.32, "C9": -0.02, "C10": 0.01, "C11": -0.01, "C12": -0.02, "C13": -0.02, "C14": -0.01, "C15": 0.01, "C16": -0.22, "H1": 0.08, "H2": 0.13, "H3": 0.08, "H4": 0.04, "H5": 0.09, "H6": 0.04, "H7": 0.06, "H8": 0.06, "H9": 0.05, "H10": 0.11, "H11": 0.09, "H12": 0.15, "O1": -1.13, "O2": -1.22, "O3": -1.37, "O4": -1.36}, "mean_basin_volumes_Å3": {"C": 9.6, "H": 6.4, "O": 16.4, "N": 11.5, "S": 6.0, "F": 15.1}}, "ground_state": {"method": "r²SCAN+rVV10", "program": "our DFT code", "energy_above_hull_meV_per_atom": 284, "magnetic_order": "none"}, "notes_on_the_results": {"notes": ["The basins leave out 3% of the cell, where the density is under 0.001 electrons per bohr³.", "The remaining notes are on the crystal's structure and ground state.", "Its volume ends 5% smaller than in the measured structure from which it began. The calculation leaves out thermal and zero-point expansion."]}, "run_times": {"this_property": ["Our DFT code, r²SCAN+rVV10 single point with Bader charges (74 atoms, 72 k-points): 91 s on 16 vCPUs (Intel Xeon)."]}}